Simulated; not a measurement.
{"formula": "Ni2Pt3O8", "space_group": "C2/m", "property": "infrared spectrum", "method": {"name": "r²SCAN+U (U = 2.4 eV on Ni), from the harmonic vibrations at Γ and the Born charges, with those charges from Berry phases, and with the electronic permittivity in HSE06", "program": "dft", "known_error": "In our tests of r²SCAN on 200 measured infrared and Raman lines of 41 crystals, half of the frequencies were within 1.6% and nine in ten within 7%, soft ones worst, but no intensity was compared with a measurement; none of those tests was on a magnet."}, "notes": ["In our tests HSE06's electronic permittivity was 5% below the measured one in MnO, and 7 to 25% below PBEsol+U's in four oxides.", "By symmetry, the optical modes are 10Ag + 8Bg, seen in Raman spectra alone; and 7Au + 11Bu, seen in infrared spectra alone.", "Only a few kinds of bond are examined in naming a mode's motion, so it may also stretch others.", "The lines are at their harmonic, transverse frequencies. Stability away from Γ wasn't calculated. Intensities are areas, averaged over directions and for a mole of the formula as it's written. A relative one has the largest as 100, and is null where symmetry forbids the line. Brackets give the direction of the field that is absorbed. Only the main shares of the kinetic energy are given.", "The values leave out spin–orbit coupling.", "The remaining notes are on the crystal's structure and ground state.", "In our tests on oxides of divalent Mn or Ni, the gap in r²SCAN with a U was mostly too narrow, by up to 1.8 eV.", "r²SCAN+U can choose the wrong magnetic order, or give one to a crystal that really has none."], "caution": "Some of these results are doubtful; see the notes after them.", "values": {"infrared_active_lines": 18, "strongest_line_cm-1": 567, "its_intensity_km_per_mol": 1039, "total_intensity_km_per_mol": 5818, "highest_polar_longitudinal_frequency_cm-1": 698, "lines": [{"frequency_cm-1": 143, "symmetry": "Bu (⊥ b)", "relative_intensity": 2, "raman_active": false, "kinetic_energy": "Pt 74%, O 16%"}, {"frequency_cm-1": 149, "symmetry": "Bg", "relative_intensity": null, "raman_active": true, "kinetic_energy": "Pt 87%"}, {"frequency_cm-1": 164, "symmetry": "Au (∥ b)", "relative_intensity": 3, "raman_active": false, "kinetic_energy": "Ni 55%, Pt 40%"}, {"frequency_cm-1": 169, "symmetry": "Ag", "relative_intensity": null, "raman_active": true, "kinetic_energy": "Ni 94%"}, {"frequency_cm-1": 189, "symmetry": "Bu (⊥ b)", "relative_intensity": 7, "raman_active": false, "kinetic_energy": "Ni 62%, Pt 34%"}, {"frequency_cm-1": 194, "symmetry": "Bg", "relative_intensity": null, "raman_active": true, "kinetic_energy": "Pt 85%"}, {"frequency_cm-1": 199, "symmetry": "Ag", "relative_intensity": null, "raman_active": true, "kinetic_energy": "Ni 89%"}, {"frequency_cm-1": 203, "symmetry": "Au (∥ b)", "relative_intensity": 3, "raman_active": false, "kinetic_energy": "Pt 67%, Ni 27%"}, {"frequency_cm-1": 215, "symmetry": "Bu (⊥ b)", "relative_intensity": 19, "raman_active": false, "kinetic_energy": "Ni 70%, Pt 23%"}, {"frequency_cm-1": 232, "symmetry": "Bg", "relative_intensity": null, "raman_active": true, "kinetic_energy": "Ni 82%"}, {"frequency_cm-1": 262, "symmetry": "Ag", "relative_intensity": null, "raman_active": true, "kinetic_energy": "Pt 66%, O 31%"}, {"frequency_cm-1": 269, "symmetry": "Bu (⊥ b)", "relative_intensity": 0, "raman_active": false, "kinetic_energy": "Pt 64%, Ni 21%"}, {"frequency_cm-1": 320, "symmetry": "Ag", "relative_intensity": null, "raman_active": true, "kinetic_energy": "O 64%, Pt 25%"}, {"frequency_cm-1": 326, "symmetry": "Bu (⊥ b)", "relative_intensity": 2, "raman_active": false, "kinetic_energy": "O 74%, Pt 23%"}, {"frequency_cm-1": 330, "symmetry": "Bg", "relative_intensity": null, "raman_active": true, "kinetic_energy": "O 88%", "motion": "stretches Ni–O"}, {"frequency_cm-1": 382, "symmetry": "Au (∥ b)", "relative_intensity": 0, "raman_active": false, "kinetic_energy": "O 96%", "motion": "stretches Ni–O"}, {"frequency_cm-1": 404, "symmetry": "Ag", "relative_intensity": null, "raman_active": true, "kinetic_energy": "O 98%", "motion": "stretches Ni–O"}, {"frequency_cm-1": 441, "symmetry": "Bu (⊥ b)", "relative_intensity": 17, "raman_active": false, "kinetic_energy": "O 95%", "motion": "stretches Ni–O"}, {"frequency_cm-1": 505, "symmetry": "Bg", "relative_intensity": null, "raman_active": true, "kinetic_energy": "O 95%", "motion": "stretches Pt–O"}, {"frequency_cm-1": 516, "symmetry": "Ag", "relative_intensity": null, "raman_active": true, "kinetic_energy": "O 97%", "motion": "stretches Pt–O"}, {"frequency_cm-1": 527, "symmetry": "Bu (⊥ b)", "relative_intensity": 93, "raman_active": false, "kinetic_energy": "O 91%", "motion": "stretches Pt–O"}, {"frequency_cm-1": 542, "symmetry": "Bu (⊥ b)", "relative_intensity": 29, "raman_active": false, "kinetic_energy": "O 92%", "motion": "stretches Pt–O"}, {"frequency_cm-1": 545, "symmetry": "Au (∥ b)", "relative_intensity": 17, "raman_active": false, "kinetic_energy": "O 92%", "motion": "stretches Pt–O"}, {"frequency_cm-1": 547, "symmetry": "Bg", "relative_intensity": null, "raman_active": true, "kinetic_energy": "O 95%", "motion": "stretches Pt–O"}, {"frequency_cm-1": 555, "symmetry": "Ag", "relative_intensity": null, "raman_active": true, "kinetic_energy": "O 99%", "motion": "stretches Pt–O"}, {"frequency_cm-1": 557, "symmetry": "Bu (⊥ b)", "relative_intensity": 46, "raman_active": false, "kinetic_energy": "O 94%", "motion": "stretches Pt–O"}, {"frequency_cm-1": 567, "symmetry": "Au (∥ b)", "relative_intensity": 100, "raman_active": false, "kinetic_energy": "O 93%", "motion": "stretches Pt–O"}, {"frequency_cm-1": 579, "symmetry": "Bg", "relative_intensity": null, "raman_active": true, "kinetic_energy": "O 97%", "motion": "stretches Pt–O and Ni–O"}, {"frequency_cm-1": 586, "symmetry": "Au (∥ b)", "relative_intensity": 43, "raman_active": false, "kinetic_energy": "O 96%", "motion": "stretches Pt–O"}, {"frequency_cm-1": 590, "symmetry": "Bg", "relative_intensity": null, "raman_active": true, "kinetic_energy": "O 98%", "motion": "stretches Pt–O"}, {"frequency_cm-1": 595, "symmetry": "Bu (⊥ b)", "relative_intensity": 82, "raman_active": false, "kinetic_energy": "O 89%", "motion": "stretches Pt–O"}, {"frequency_cm-1": 609, "symmetry": "Ag", "relative_intensity": null, "raman_active": true, "kinetic_energy": "O 100%", "motion": "stretches Pt–O"}, {"frequency_cm-1": 617, "symmetry": "Ag", "relative_intensity": null, "raman_active": true, "kinetic_energy": "O 99%", "motion": "stretches Pt–O and Ni–O"}, {"frequency_cm-1": 623, "symmetry": "Au (∥ b)", "relative_intensity": 47, "raman_active": false, "kinetic_energy": "O 96%", "motion": "stretches Pt–O"}, {"frequency_cm-1": 659, "symmetry": "Bu (⊥ b)", "relative_intensity": 49, "raman_active": false, "kinetic_energy": "O 92%", "motion": "stretches Pt–O and Ni–O"}, {"frequency_cm-1": 677, "symmetry": "Ag", "relative_intensity": null, "raman_active": true, "kinetic_energy": "O 97%", "motion": "stretches Pt–O and Ni–O"}]}, "structure": {"cell": {"a": 9.309, "b": 6.033, "c": 5.273, "beta": 97.77}, "sites": [["Ni", "4i", 0.2978, 0, 0.9421], ["Pt", "2a", 0, 0, 0], ["Pt", "4h", 0, 0.2523, 0.5], ["O", "4i", 0.1078, 0, 0.355], ["O", "4i", 0.3894, 0, 0.6299], ["O", "8j", 0.1238, 0.2312, 0.8494]], "relaxed_in": "r²SCAN+U (U = 2.4 eV on Ni)", "starting_structure": "a calculated one from the Alexandria database"}, "ground_state": {"method": "r²SCAN+U", "program": "dft", "energy_above_hull_meV_per_atom": 52, "magnetic_order": "antiferromagnetic"}, "notes_on_the_results": {"notes": ["The second strongest line, at 527 cm⁻¹, is 93% as strong as the strongest, so a small error could make them change places.", "The Born charges, as means over directions and each element's atoms, are 2.25 for Ni, 2.97 for Pt and −1.68 for O. A line's dipole needn't follow from the mean Born charges, since their principal values run from 1.80 to 2.86 for Ni, from 1.26 to 4.52 for Pt and from −2.35 to −0.55 for O."]}, "run_times": {"this_property": ["r²SCAN+U finite-difference Γ-point phonons with their ground state (13 atoms, 5×5×5 k-mesh, spin-polarised): 5.0 min on 16 vCPUs (AMD EPYC).", "r²SCAN+U single point with Berry-phase polarisation, 24 runs (13 atoms, 6×6×6 k-mesh, spin-polarised): 13 to 63 s each on 16 vCPUs, summing to 12 min.", "HSE06 single point (13 atoms, 30 k-points, spin-polarised): 42 s on 16 vCPUs (Intel Xeon).", "HSE06 DFPT permittivity and Born charges with their ground state (13 atoms, 30 k-points, further k-points of its own for the field's response, spin-polarised): 5.5 min on 16 vCPUs (Intel Xeon).", "Together these used 6.2 vCPU-hours."]}}